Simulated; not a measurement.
{"material": "amorphous SiO₂/largely crystalline HfO₂ with an oxide layer of 75% Ce and 25% Gd", "family": "dipole layers between amorphous silica and largely crystalline hafnia", "design": {"dopant": "Ce", "codopant": "Gd", "share": 25}, "added_cations_1e14_per_cm2": {"Ce": 5.44, "Gd": 1.81}, "method": "Learned potentials made this structure. NEP89 quenched the two films, and PET-MAD relaxed them, and then, with every mass set to 25 u, melted the middle of the stack at 5000 K, held it at 3200 K for 4.5 ps, cooled it to 1400 K in 9 ps and then to 100 K, and relaxed it. r²SCAN in VASP at 420 eV (PAW, Γ point, dipole correction) then relaxed it for up to 12 steps, towards 0.12 eV/Å. Atoms tagged 0 stayed where the potentials put them, and those tagged 2 moved as one body. A threshold shift is the vacuum step of a blank, which is the same stack with a layer of HfO₂, less this stack's. The learned potential is poor for open 4f shells, so it melted Y in place of Gd, and only the DFT relaxation tells the two apart. There Gd is trivalent, with its 4f electrons held in the core, so their levels are left out of the gap. Our DFT code has no PAW file of Eu, Gd or Yb with 4f in the core, so VASP calculated these cells. The undoped ones are our DFT code's.", "check_against_measurements": "This method missed its check: for six elements, differences between mean shifts were 0.32 V off, where 0.25 was allowed and predicting no change gives 0.44. That supports a large change's direction, and not its size. The other quantities are unchecked. No measured shift was compared for Ce. Measured with Gd alone, in other stacks: about −0.35 V from a cap of unknown dose, though +0.11 V without the gate's silicon overlayer (Caraveo-Frescas et al., Applied Physics Letters, 2012).", "limits": "There is no silicon channel, gate metal or fixed charge, and the layer was put at the interface by hand. The potentials have no explicit long-range electrostatics. PET-MAD's energies favour large dipoles more than r²SCAN's do, so it probably exaggerates differences between layers. The slab's free faces can set its gap. The melt's height is fixed by an assumed volume for each oxide, which the added thickness mostly repeats.", "note": "This is one small glass. Its step scatters from glass to glass by 0.6 to 1.2 V, depending on the layer, so only the mean of many is a prediction. A state's shares are of its weight inside VASP's PAW spheres, and another division would give other shares.", "zero_of_the_shifts": "The blank only adds HfO₂ to HfO₂, which should shift nothing, yet its vacuum step lies 0.26 ± 0.05 V from that of the stack with no layer, for an unknown cause. So the zero of these shifts is unsure by about that much, and those from the blank were mostly more negative than the measured ones.", "threshold_shift_of_all_cells_V": {"mean": -0.508, "standard_error": 0.065, "cells": 121, "mean_from_the_stack_with_no_layer": -0.233}, "r2SCAN": {"vacuum_step_hafnia_less_silica_eV": -0.017, "slab_gap_eV": 1.463, "highest_filled_state_shares": {"O": 0.95, "Si": 0.0, "Hf": 0.05, "Ce": 0.0, "Gd": 0.0}, "lowest_empty_state_shares": {"O": 0.01, "Si": 0.0, "Hf": 0.0, "Ce": 0.99, "Gd": 0.0}, "threshold_shift_V": -1.824, "largest_force_left_eV_per_angstrom": 0.222, "dopants": {"Ce": {"effective_coordination_number": 4.44, "oxygen_bond_angstrom": 2.187, "share_of_its_oxygens_on_Si": 0.26, "share_of_its_oxygens_on_Hf": 0.52}, "Gd": {"effective_coordination_number": 4.76, "oxygen_bond_angstrom": 2.278, "share_of_its_oxygens_on_Si": 0.38, "share_of_its_oxygens_on_Hf": 0.62}}, "Si_O_Si_bridges": 44, "oxygens_on_one_Si": 8, "O_O_bonds": 0}, "structure_from_the_learned_potentials": {"cell_angstrom": [10.5, 10.5, 30.0], "elements": "O Si O Si O O Si Si O Si O Si O O O O Si O O O O Si Si O O O Si O O O O O Si O O O O Si O O O O Si O O Si Si Si O O O Si O O Si O O O O O O Si Si O O O O O Si Si Si Si O Hf O O Hf O O O Hf Hf O O O Hf O Hf O Hf O O Hf O O O O Hf O O O O O Hf Hf O O Hf Hf O O Hf Hf O Hf O O Hf O O O O O O O O Hf O Hf O Hf O O O O O O Hf O O O Hf Hf Hf Ce O O O Ce O O O O O Ce Ce O O Ce O Gd Gd O O O O Ce", "tags": "00111000011111000101011110011001010101110110101111110011011000000000001111222222211212111121222212111111212122222222212111122221112212121111211111111111111111111111111", "positions_angstrom": [[10.264, 2.8, 5.64], [2.263, 7.018, 7.184], [3.114, 6.547, 11.189], [9.109, 0.505, 12.104], [1.374, 2.55, 12.621], [3.798, 2.827, 8.429], [10.419, 5.594, 7.679], [8.931, 3.667, 6.148], [3.517, 6.931, 6.181], [3.248, 6.215, 12.776], [4.423, 0.838, 10.291], [4.472, 2.429, 9.93], [7.559, 4.28, 11.793], [6.328, 9.5, 11.092], [2.628, 7.058, 8.764], [5.298, 7.05, 8.005], [6.586, 6.3, 8.597], [7.784, 9.127, 16.934], [7.691, 7.498, 8.662], [8.912, 6.222, 10.624], [1.378, 5.684, 7.001], [0.541, 2.042, 13.939], [7.007, 8.76, 12.398], [8.851, 2.698, 10.043], [10.365, 0.332, 11.051], [4.754, 1.205, 6.488], [3.985, 2.627, 6.824], [6.083, 2.786, 10.169], [1.58, 1.116, 14.761], [5.816, 10.239, 8.458], [1.142, 0.468, 6.27], [9.312, 5.508, 19.034], [9.658, 3.0, 8.71], [3.786, 10.089, 14.017], [2.437, 2.69, 6.276], [3.876, 2.276, 13.537], [10.167, 6.987, 8.456], [7.467, 5.835, 11.28], [2.739, 4.686, 13.011], [1.1, 8.735, 15.767], [7.506, 3.908, 5.362], [4.109, 8.771, 10.082], [5.205, 9.944, 9.988], [3.308, 9.922, 7.58], [8.467, 9.571, 12.57], [5.055, 7.336, 6.418], [0.404, 9.588, 10.111], [9.054, 7.38, 9.504], [6.343, 5.779, 10.102], [7.853, 1.531, 11.883], [9.486, 8.808, 10.054], [2.909, 3.144, 12.553], [1.452, 8.335, 6.676], [1.031, 9.946, 8.676], [2.856, 7.772, 10.197], [3.521, 3.134, 11.036], [5.306, 8.948, 6.194], [1.568, 8.664, 10.804], [6.4, 8.963, 13.863], [5.923, 6.235, 5.552], [10.247, 4.506, 8.862], [1.723, 9.815, 7.255], [6.281, 4.722, 6.123], [6.855, 5.044, 7.613], [4.933, 3.802, 6.195], [8.547, 2.899, 7.531], [9.44, 5.187, 6.458], [0.447, 2.175, 8.125], [0.943, 2.064, 6.555], [4.836, 10.209, 7.152], [4.402, 1.018, 14.501], [7.514, 2.853, 10.961], [9.364, 2.967, 18.911], [9.378, 6.874, 20.537], [0.641, 6.511, 24.575], [0.636, 8.953, 24.636], [9.39, 2.565, 24.213], [2.386, 6.56, 22.616], [4.136, 6.51, 24.573], [2.388, 1.313, 22.632], [2.387, 7.806, 24.205], [4.157, 4.168, 19.187], [0.67, 0.148, 20.983], [9.387, 9.285, 22.823], [0.643, 8.0, 20.78], [5.89, 2.565, 24.214], [5.909, 5.393, 19.033], [7.617, 4.149, 19.328], [7.619, 0.157, 20.936], [2.39, 6.843, 20.477], [5.884, 6.564, 22.615], [8.032, 1.68, 16.324], [0.64, 5.147, 23.098], [2.388, 4.031, 22.816], [7.638, 8.953, 24.638], [0.638, 3.709, 24.632], [4.182, 2.694, 20.612], [9.387, 7.809, 24.206], [4.062, 3.741, 17.186], [4.111, 5.449, 20.939], [6.141, 8.028, 18.771], [4.334, 8.927, 16.687], [7.632, 5.446, 20.973], [0.599, 9.437, 19.324], [4.138, 10.399, 23.114], [9.415, 0.16, 19.052], [9.39, 6.561, 22.619], [0.614, 4.159, 19.362], [7.639, 10.401, 23.116], [5.889, 4.035, 22.819], [7.639, 1.267, 24.591], [2.388, 2.562, 24.214], [0.638, 10.399, 23.115], [9.392, 4.031, 22.814], [7.641, 5.147, 23.095], [0.641, 1.266, 24.591], [4.136, 8.951, 24.634], [9.368, 1.544, 20.522], [4.139, 1.265, 24.589], [7.631, 2.679, 20.752], [2.36, 5.47, 18.991], [4.755, 6.336, 13.314], [2.327, 2.949, 19.002], [5.889, 9.289, 22.826], [7.641, 3.71, 24.629], [5.888, 1.317, 22.632], [5.887, 7.807, 24.205], [4.148, 0.201, 20.915], [7.688, 9.428, 19.119], [7.674, 7.996, 20.699], [4.138, 5.147, 23.097], [2.387, 9.286, 22.823], [0.388, 1.626, 17.149], [9.389, 1.312, 22.633], [4.116, 7.929, 20.441], [7.636, 6.512, 24.569], [7.763, 4.221, 17.163], [2.429, 1.497, 20.517], [2.052, 8.067, 18.662], [6.033, 0.208, 18.86], [4.137, 3.708, 24.63], [9.471, 3.013, 16.721], [5.89, 1.472, 20.476], [5.899, 6.836, 20.467], [4.779, 7.615, 15.068], [9.454, 8.135, 18.831], [3.117, 6.37, 16.053], [9.848, 0.945, 13.5], [1.369, 6.579, 16.846], [6.421, 6.545, 15.798], [4.046, 1.357, 16.074], [2.26, 0.236, 18.894], [0.626, 5.454, 20.956], [10.368, 3.155, 14.861], [2.218, 2.393, 16.806], [1.683, 9.397, 14.087], [9.776, 6.576, 16.153], [0.682, 4.271, 17.268], [8.005, 6.787, 17.084], [2.428, 7.389, 13.57], [5.987, 2.697, 16.62], [7.715, 10.364, 15.201], [0.611, 2.653, 20.758], [6.017, 1.174, 14.652], [7.199, 7.15, 12.187], [5.981, 2.857, 18.83], [4.19, 9.343, 18.683]]}, "structure_after_r2SCAN": {"cell_angstrom": [10.5, 10.5, 30.0], "elements": "O Si O Si O O Si Si O Si O Si O O O O Si O O O O Si Si O O O Si O O O O O Si O O O O Si O O O O Si O O Si Si Si O O O Si O O Si O O O O O O Si Si O O O O O Si Si Si Si O Hf O O Hf O O O Hf Hf O O O Hf O Hf O Hf O O Hf O O O O Hf O O O O O Hf Hf O O Hf Hf O O Hf Hf O Hf O O Hf O O O O O O O O Hf O Hf O Hf O O O O O O Hf O O O Hf Hf Hf Ce O O O Ce O O O O O Ce Ce O O Ce O Gd Gd O O O O Ce", "tags": "00111000011111000101011110011001010101110110101111110011011000000000001111222222211212111121222212111111212122222222212111122221112212121111211111111111111111111111111", "positions_angstrom": [[10.264, 2.8, 5.64], [2.263, 7.018, 7.184], [3.119, 6.586, 11.196], [9.131, 0.531, 12.101], [1.349, 2.622, 12.602], [3.798, 2.827, 8.429], [10.419, 5.594, 7.679], [8.931, 3.667, 6.148], [3.517, 6.931, 6.181], [3.24, 6.296, 12.793], [4.414, 0.859, 10.287], [4.459, 2.454, 9.944], [7.559, 4.306, 11.813], [6.331, 9.524, 11.077], [2.628, 7.058, 8.764], [5.298, 7.05, 8.005], [6.586, 6.3, 8.597], [7.811, 9.283, 16.908], [7.691, 7.498, 8.662], [8.906, 6.236, 10.623], [1.378, 5.684, 7.001], [0.527, 2.123, 13.935], [7.014, 8.803, 12.394], [8.826, 2.723, 10.032], [10.38, 0.359, 11.036], [4.754, 1.205, 6.488], [3.985, 2.627, 6.824], [6.071, 2.806, 10.197], [1.587, 1.226, 14.76], [5.816, 10.239, 8.458], [1.142, 0.468, 6.27], [9.343, 5.693, 18.994], [9.658, 3.0, 8.71], [3.809, 10.223, 13.978], [2.437, 2.69, 6.276], [3.855, 2.39, 13.534], [10.167, 6.987, 8.456], [7.464, 5.862, 11.298], [2.717, 4.767, 13.007], [1.208, 8.883, 15.823], [7.506, 3.908, 5.362], [4.102, 8.796, 10.059], [5.201, 9.965, 9.989], [3.308, 9.922, 7.58], [8.488, 9.596, 12.53], [5.055, 7.336, 6.418], [0.407, 9.603, 10.112], [9.056, 7.39, 9.505], [6.351, 5.792, 10.105], [7.877, 1.562, 11.895], [9.493, 8.823, 10.038], [2.88, 3.229, 12.54], [1.452, 8.335, 6.676], [1.031, 9.946, 8.676], [2.857, 7.79, 10.192], [3.499, 3.174, 11.027], [5.306, 8.948, 6.194], [1.572, 8.682, 10.792], [6.405, 9.055, 13.843], [5.923, 6.235, 5.552], [10.247, 4.506, 8.862], [1.723, 9.815, 7.255], [6.281, 4.722, 6.123], [6.855, 5.044, 7.613], [4.933, 3.802, 6.195], [8.547, 2.899, 7.531], [9.44, 5.187, 6.458], [0.447, 2.175, 8.125], [0.943, 2.064, 6.555], [4.836, 10.209, 7.152], [4.407, 1.152, 14.5], [7.508, 2.881, 10.979], [9.38, 3.147, 18.877], [9.412, 7.071, 20.488], [0.66, 6.732, 24.508], [0.655, 9.174, 24.569], [9.409, 2.786, 24.146], [2.405, 6.781, 22.549], [4.155, 6.731, 24.506], [2.406, 1.534, 22.565], [2.406, 8.027, 24.138], [4.178, 4.35, 19.177], [0.698, 0.352, 20.92], [9.406, 9.506, 22.756], [0.663, 8.205, 20.736], [5.908, 2.786, 24.147], [5.932, 5.582, 18.996], [7.636, 4.334, 19.303], [7.632, 0.355, 20.882], [2.4, 7.039, 20.427], [5.903, 6.785, 22.548], [8.047, 1.857, 16.279], [0.659, 5.368, 23.031], [2.406, 4.252, 22.75], [7.657, 9.174, 24.571], [0.657, 3.93, 24.566], [4.209, 2.883, 20.581], [9.406, 8.03, 24.139], [4.054, 3.889, 17.194], [4.121, 5.647, 20.878], [6.156, 8.231, 18.735], [4.338, 9.077, 16.616], [7.656, 5.648, 20.914], [0.615, 9.633, 19.282], [4.157, 10.62, 23.047], [9.427, 0.336, 19.027], [9.409, 6.782, 22.552], [0.626, 4.339, 19.34], [7.658, 10.622, 23.049], [5.908, 4.256, 22.752], [7.658, 1.488, 24.524], [2.407, 2.783, 24.147], [0.657, 10.62, 23.048], [9.41, 4.252, 22.748], [7.66, 5.368, 23.028], [0.66, 1.486, 24.524], [4.155, 9.172, 24.567], [9.38, 1.735, 20.476], [4.158, 1.486, 24.523], [7.653, 2.87, 20.707], [2.358, 5.661, 18.943], [4.755, 6.424, 13.301], [2.345, 3.152, 19.018], [5.908, 9.51, 22.76], [7.66, 3.931, 24.562], [5.907, 1.538, 22.565], [5.906, 8.028, 24.138], [4.166, 0.402, 20.847], [7.7, 9.621, 19.091], [7.703, 8.182, 20.628], [4.156, 5.368, 23.03], [2.406, 9.506, 22.756], [0.37, 1.767, 17.109], [9.408, 1.532, 22.566], [4.134, 8.107, 20.372], [7.655, 6.733, 24.502], [7.8, 4.388, 17.15], [2.447, 1.688, 20.478], [2.073, 8.267, 18.641], [6.059, 0.403, 18.812], [4.156, 3.929, 24.563], [9.476, 3.174, 16.709], [5.912, 1.667, 20.43], [5.921, 7.03, 20.413], [4.834, 7.695, 15.087], [9.489, 8.324, 18.791], [3.174, 6.492, 15.988], [9.877, 0.966, 13.495], [1.424, 6.724, 16.865], [6.532, 6.654, 15.774], [4.048, 1.476, 16.068], [2.279, 0.447, 18.837], [0.649, 5.658, 20.9], [10.313, 3.243, 14.81], [2.232, 2.525, 16.844], [1.752, 9.523, 14.104], [9.876, 6.744, 16.153], [0.697, 4.397, 17.234], [8.065, 6.968, 17.084], [2.398, 7.484, 13.544], [6.004, 2.888, 16.583], [7.75, 10.524, 15.165], [0.611, 2.849, 20.72], [6.019, 1.312, 14.611], [7.208, 7.193, 12.186], [5.998, 3.058, 18.815], [4.203, 9.538, 18.64]]}, "run_times": ["melt and quench of 2 cells with the learned potential PET-MAD, 64 runs (167 atoms): 2,707 to 6,148 s each on 4 vCPUs (AMD EPYC, Intel Xeon).", "r²SCAN relaxation in VASP, 127 runs (167 atoms): 1,610 to 22,745 s each on 16 vCPUs (AMD EPYC, Intel Xeon).", "HSE06 single point in VASP, 4 runs (167 atoms): 1,684 to 2,945 s each on 16 vCPUs (AMD EPYC, Intel Xeon).", "r²SCAN relaxation in VASP, with no result as it passed its time limit: 24,004 s on 16 vCPUs (Intel Xeon)."]}